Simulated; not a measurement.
{"formula": "Ca3Au7Si2", "space_group": "P2/m", "property": "plasma frequency and Fermi velocity", "method": {"name": "r²SCAN", "program": "The DFT code and BoltzTraP2 26.3.1", "known_error": "In our tests on 28 metals, its plasma frequencies missed the measured ones by 13% in the median and were mostly too high, most of all in the magnets Fe and FeSn, at 1.7 and 2.6 times the measured."}, "notes": ["BoltzTraP2 interpolated the bands from 1690 irreducible k-points. The sums over the Fermi surface are at 300 K, without spin–orbit coupling. The plasma frequency is Drude's, unscreened. All electrons are taken to have one mean free path λ, which isn't calculated. Correlations that make electrons heavier are left out."], "values": {"plasma_frequency_eV": 4.28, "rms_fermi_velocity_1e5_m_per_s": 6.81, "resistivity_times_mean_free_path_1e-16_ohm_m2": 19.5, "lowest_plasma_frequency_eV": 3.42, "highest_plasma_frequency_eV": 4.73, "resistivity_times_mean_free_path_along_best_axis_1e-16_ohm_m2": 16.3, "resistivity_times_mean_free_path_along_worst_axis_1e-16_ohm_m2": 28.0}, "structure": {"cell": {"a": 4.706, "b": 4.365, "c": 12.446, "beta": 96.54}, "sites": [["Ca", "1a", 0, 0, 0], ["Ca", "2n", 0.294, 0.5, 0.6377], ["Au", "1e", 0.5, 0.5, 0], ["Au", "2m", 0.2407, 0, 0.4397], ["Au", "2m", 0.4282, 0, 0.8281], ["Au", "2n", 0.1909, 0.5, 0.1848], ["Si", "2m", 0.066, 0, 0.25]], "relaxed_in": "r²SCAN", "starting_structure": "a calculated one from the Alexandria database"}, "ground_state": {"method": "r²SCAN", "program": "dft", "energy_above_hull_meV_per_atom": 34, "magnetic_order": "none"}, "notes_on_the_results": {"notes": ["The plasma frequency is 4.73 eV along b, 4.56 at 7° from c and 3.42 at 7° from the normal to the bc plane, with a root mean square of 4.28. On their own k-mesh, these sums have 0.32 states per eV and atom at the Fermi level.", "The resistivity times λ is 16.3 × 10⁻¹⁶ Ω m² along b, 17.8 along c and 28.0 normal to the bc plane, with a harmonic mean of 19.5."]}, "run_times": {"this_property": ["r²SCAN single point with band energies, 8 runs (12 atoms, 168 k-points): from 19 s (bands at 88 k-points) to 93 s (bands at 845 k-points) on 16 vCPUs (AMD EPYC), summing to 5.1 min.", "BoltzTraP2, band interpolation and Boltzmann transport, 4 runs (12 atoms, 8 bands): from 6 s (232 irreducible k-points) to 20 s (1,690 irreducible k-points) on 4 vCPUs (AMD EPYC), summing to 41 s.", "Together these used 85 vCPU-minutes."]}}